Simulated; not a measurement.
{"formula": "Sr3YbI8", "space_group": "Cm", "property": "electric field gradients and quadrupole couplings", "method": {"name": "r²SCAN+rVV10", "program": "dft", "known_error": "In our tests on 74 crystals, 83 quadrupole couplings of various elements lay typically 10% from the measured ones, and within 25% four times in five, though small ones can be far off."}, "notes": ["The gradients are for atoms at rest. Vzz is the tensor's principal value of largest size. A coupling is the size of eQVzz/h, for the isotope's tabulated quadrupole moment Q (Stone, IAEA, INDC(NDS)-0833, 2021). A site's number counts its element's sites in the structure's order.", "Spin–orbit coupling is left out, which can move the gradients at and beside Yb and I. In our tests it moved some heavy elements' by next to nothing, and Bi's in Bi₂Se₃ by over half.", "The remaining notes are on the crystal's structure and ground state.", "r²SCAN binds trivalent Yb too weakly, by about 0.6 eV for each Yb atom beyond its usual error, and divalent YbCl₂ by 0.4, in our tests against measurement.", "r²SCAN puts ytterbium's filled 4f states too high, so the real gap may be much wider than r²SCAN's.", "With spin–orbit coupling a gap in r²SCAN+rVV10 is usually too narrow, so it needn't be nearer the real one than the gap without."], "caution": "Some of these results are doubtful; see the notes after them.", "values": {"sites": {"Sr1": {"Vzz_1e21_V_per_m2": 3.2, "asymmetry": 0.79, "isotope": "87Sr", "quadrupole_coupling_size_MHz": 23.6, "highest_NQR_line_MHz": 3.73}, "Sr2": {"Vzz_1e21_V_per_m2": -1.52, "asymmetry": 0.5, "isotope": "87Sr", "quadrupole_coupling_size_MHz": 11.2, "highest_NQR_line_MHz": 1.83}, "Yb": {"Vzz_1e21_V_per_m2": 3.5, "asymmetry": 0.58}, "I1": {"Vzz_1e21_V_per_m2": 6.57, "asymmetry": 0.69, "Vzz_axis": "at 30° to its shortest bond (to Yb)", "isotope": "127I", "quadrupole_coupling_size_MHz": 109, "highest_NQR_line_MHz": 30.4}, "I2": {"Vzz_1e21_V_per_m2": -14.7, "asymmetry": 0.95, "Vzz_axis": "at 89° to its shortest bond (to Sr)", "isotope": "127I", "quadrupole_coupling_size_MHz": 244, "highest_NQR_line_MHz": 65.1}, "I3": {"Vzz_1e21_V_per_m2": 4.34, "asymmetry": 0.05, "Vzz_axis": "along a", "isotope": "127I", "quadrupole_coupling_size_MHz": 72.2, "highest_NQR_line_MHz": 21.7}, "I4": {"Vzz_1e21_V_per_m2": -5.35, "asymmetry": 0.11, "Vzz_axis": "at 61° to its shortest bond (to Sr)", "isotope": "127I", "quadrupole_coupling_size_MHz": 89.0, "highest_NQR_line_MHz": 26.6}, "I5": {"Vzz_1e21_V_per_m2": -11.8, "asymmetry": 0.72, "Vzz_axis": "at 76° to its shortest bond (to Yb)", "isotope": "127I", "quadrupole_coupling_size_MHz": 195, "highest_NQR_line_MHz": 54.2}, "I6": {"Vzz_1e21_V_per_m2": -5.17, "asymmetry": 0.29, "Vzz_axis": "at 62° to its shortest bond (to Yb)", "isotope": "127I", "quadrupole_coupling_size_MHz": 86.0, "highest_NQR_line_MHz": 25.4}}}, "structure": {"cell": {"a": 12.374, "b": 10.034, "c": 9.372, "beta": 121.16}, "sites": [["Sr", "2a", 0, 0, 0], ["Sr", "4b", 0.04, 0.2611, 0.4983], ["Yb", "2a", 0.4392, 0, 0.8719], ["I", "2a", 0.1644, 0, 0.7922], ["I", "2a", 0.3289, 0, 0.3105], ["I", "2a", 0.6554, 0, 0.7947], ["I", "2a", 0.904, 0, 0.2789], ["I", "4b", 0.0671, 0.3007, 0.1625], ["I", "4b", 0.3561, 0.2729, 0.6637]], "relaxed_in": "r²SCAN+rVV10", "starting_structure": "a calculated one from the Alexandria database"}, "ground_state": {"method": "r²SCAN+rVV10", "program": "dft", "energy_above_hull_meV_per_atom": 39, "magnetic_order": "none"}, "notes_on_the_results": {"notes": ["By Löwdin's projections, I1's p orbital along the axis of Vzz holds 1.76 electrons, and the two across it 1.79 each on average; I2's p orbital along the axis of Vzz holds 1.87 electrons, and the two across it 1.77 each on average; I5's p orbital along the axis of Vzz holds 1.83 electrons, and the two across it 1.76 each on average. These counts move charge from anions to cations, so they compare only between sites with like neighbours, and to about 0.03 electron. In our tests an imbalance of under 0.2 electron followed the gradient poorly.", "Where the asymmetry is near 1, Vzz's sign and axis say little.", "The remaining notes are on the crystal's structure and ground state.", "Started from a learned potential's guess instead, DFT relaxes the crystal into another form, with space group Cm and 40.76 Å³ per atom, which is 19 meV per atom lower, and which the energy above the hull doesn't count."]}, "run_times": {"this_property": ["r²SCAN+rVV10 single point with electric field gradients (12 atoms, 80 k-points): 20 s on 16 vCPUs (AMD EPYC).", "r²SCAN+rVV10 single point (12 atoms, 80 k-points): 2.1 min on 16 vCPUs (Intel Xeon).", "Together these used 39 vCPU-minutes."]}}